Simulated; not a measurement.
{"formula": "SrAg4Al4", "space_group": "I4/m", "property": "relaxed structure and formation energy", "method": {"name": "r²SCAN", "program": "dft", "known_error": "On alloys and other crystals with few anions or none in our tests, it missed measured formation enthalpies by 0.05 eV per atom and volumes by 1.5% on average. Its competing phases and elements may have used any of our builds. Put on one zero, their energies agreed within 0.13 meV per atom in nine of ten, but about one magnetic run in fifty ended in another state."}, "notes": ["A learned potential took the relaxation's first steps, and DFT finished it. No distortion of lower symmetry was looked for, except any that an order of spins or orbitals brings, so the crystal may be unstable against one.", "The hull is built from a list of measured and predicted phases of these elements, in the same method. Most of those were relaxed by a learned potential and then loosely by DFT, which in a few left the potential's cell as it was.", "In our tests the cohesive energies of 22 transition metals missed by 0.4 eV per atom on average, and a compound carries its elements' errors in proportion.", "The states at the Fermi level are averaged over about 0.1 eV.", "The formation energy is relative to fcc Sr (ferromagnetic in r²SCAN, unlike the real metal; the moments lower that metal by about 8 meV per Sr atom), fcc Ag and fcc Al.", "Our list of phases has no other structure of this formula, so none was compared."], "values": {"formation_energy_eV_per_atom": -0.186, "energy_above_hull_meV_per_atom": 34, "cohesive_energy_eV_per_atom": 3.26, "band_gap_eV": 0.0, "states_at_fermi_level_per_eV_per_atom": 0.18, "unenhanced_sommerfeld_coefficient_mJ_per_K2_per_mol_of_atoms": 0.42, "density_g_per_cm3": 5.52, "volume_Å3_per_atom": 20.98, "magnetic_order": "none", "dimensions_of_bonding": 3, "is_polar": false, "nearest_neighbours_Å": {"Ag–Al": 2.59, "Sr–Ag": 3.41}, "neighbours": {"Sr": "12 Ag (4 at 3.41 and 8 at 3.88 Å) and 4 Al at 3.62 Å", "Ag": "5 Al at 2.59 to 2.80 Å, 2 Ag at 2.86 Å and 3 Sr (1 at 3.41 and 2 at 3.88 Å)", "Al": "5 Ag at 2.59 to 2.80 Å, 5 Al (1 at 2.66 and 4 at 3.04 Å) and 1 Sr at 3.62 Å"}, "lowest_mixture_of_other_formulas": [{"formula": "SrAg2Al3", "space_group": "P6/mmm", "share_of_atoms": 0.667, "formation_energy_eV_per_atom": -0.302, "structure_is_from": "Alexandria"}, {"formula": "Ag3Al", "space_group": "R3", "share_of_atoms": 0.222, "formation_energy_eV_per_atom": -0.064, "structure_is_from": "the Materials Project"}, {"formula": "AgAl", "space_group": "Pmmn", "share_of_atoms": 0.111, "formation_energy_eV_per_atom": -0.043, "structure_is_from": "Alexandria"}], "energy_above_that_mixture_meV_per_atom": 34}, "structure": {"cell": {"a": 8.893, "c": 4.774}, "sites": [["Sr", "2a", 0, 0, 0], ["Ag", "8h", 0.2032, 0.3255, 0], ["Al", "8h", 0.1049, 0.6068, 0]], "relaxed_in": "r²SCAN", "before_relaxation": {"source": "a calculated one from the Alexandria database", "space_group": "I4/m", "cell": {"a": 8.958, "c": 4.817}, "sites": [["Sr", "2a", 0, 0, 0], ["Ag", "8h", 0.2058, 0.3283, 0], ["Al", "8h", 0.1038, 0.6082, 0]]}}, "notes_on_the_results": {"notes": ["No lower state came from starting with parallel spins.", "Its electrons could fill whole bands, but these overlap the next by at least 1.14 eV."]}, "run_times": {"relaxation_and_ground_state": ["The learned potential PET-MAD, first guess at the structure, which DFT may not use (9 atoms): 9 s on 4 vCPUs (Intel Xeon).", "r²SCAN single point, 5 runs (9 atoms): from 9 s (160 k-points, light settings) to 18 s (648 k-points) on 4 vCPUs (AMD EPYC), summing to 63 s.", "r²SCAN relaxation (9 atoms, 256 k-points, 6 steps): 10 s on 16 vCPUs (AMD EPYC).", "r²SCAN single point with band energies (9 atoms, 256 k-points, bands at 193 k-points): 8 s on 16 vCPUs (AMD EPYC).", "Together these used 9.6 vCPU-minutes."]}}